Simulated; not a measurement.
{"formula": "HfZr4Fe5", "space_group": "P4/mmm", "property": "plasma frequency and Fermi velocity", "method": {"name": "r²SCAN", "program": "The DFT code and BoltzTraP2 26.3.1", "known_error": "In our tests on 28 metals, its plasma frequencies missed the measured ones by 13% in the median and were mostly too high, most of all in the magnets Fe and FeSn, at 1.7 and 2.6 times the measured."}, "notes": ["BoltzTraP2 interpolated the bands from 8127 irreducible k-points. The sums over the Fermi surface are at 300 K, without spin–orbit coupling. The plasma frequency is Drude's, unscreened. All electrons are taken to have one mean free path λ, which isn't calculated. Correlations that make electrons heavier are left out.", "These are the figures of the magnetic order that is given, and can change much with that order.", "The remaining notes are on the crystal's structure and ground state.", "r²SCAN puts the magnetic metals Cr, Fe and Co too low in energy beside many of their compounds, so one that has been made can seem unstable, most of all where that element is among its competing phases.", "r²SCAN can give a metal moments that are too large, or that the real one lacks, and can choose the wrong order."], "values": {"plasma_frequency_eV": 3.59, "rms_fermi_velocity_1e5_m_per_s": 4.35, "resistivity_times_mean_free_path_1e-16_ohm_m2": 18.0, "lowest_plasma_frequency_eV": 2.85, "highest_plasma_frequency_eV": 3.91, "resistivity_times_mean_free_path_along_best_axis_1e-16_ohm_m2": 15.2, "resistivity_times_mean_free_path_along_worst_axis_1e-16_ohm_m2": 28.6}, "structure": {"cell": {"a": 3.19, "c": 15.711}, "sites": [["Hf", "1a", 0, 0, 0], ["Zr", "2g", 0, 0, 0.1987], ["Zr", "2g", 0, 0, 0.3996], ["Fe", "1d", 0.5, 0.5, 0.5], ["Fe", "2h", 0.5, 0.5, 0.0984], ["Fe", "2h", 0.5, 0.5, 0.2992]], "relaxed_in": "r²SCAN", "starting_structure": "a calculated one from the Alexandria database"}, "ground_state": {"method": "r²SCAN", "program": "dft", "energy_above_hull_meV_per_atom": 118, "magnetic_order": "antiferromagnetic"}, "notes_on_the_results": {"notes": ["The plasma frequency is 3.91 eV in the ab plane and 2.85 along c, with a root mean square of 3.59. On their own k-mesh, these sums have 0.42 states per eV and atom at the Fermi level.", "The resistivity times λ is 15.2 × 10⁻¹⁶ Ω m² in the ab plane and 28.6 along c, with a harmonic mean of 18.0."]}, "run_times": {"this_property": ["r²SCAN single point with band energies, 48 runs (20 atoms, 256 k-points, spin-polarised): from 46 s (bands at 42 k-points) to 2.8 min (bands at 320 k-points) on 16 vCPUs (AMD EPYC), summing to 81 min.", "BoltzTraP2, band interpolation and Boltzmann transport, 5 runs (20 atoms, 42 bands): from 8 s (42 irreducible k-points) to 2.1 min (3,045 irreducible k-points) on 4 vCPUs (AMD EPYC), summing to 3.1 min.", "BoltzTraP2, band interpolation and Boltzmann transport (20 atoms, 42 bands, 8,127 irreducible k-points): 6.6 min on 32 vCPUs (AMD EPYC).", "Together these used 25 vCPU-hours."]}}